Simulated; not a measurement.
{"formula": "Y3Pd4Si4", "space_group": "Immm", "property": "orbital make-up of the electronic states", "method": {"name": "r²SCAN, with Löwdin's projections of the states", "program": "our DFT code", "known_error": "In our tests on 61 crystals, our DFT code and VASP agreed within 0.05 eV on a centre and 1 point on a share nine times in ten, but another choice of orbitals often changes a share by 10 to 60% of itself, and typically moves a centre by 0.1 eV, or by 0.3 for an early metal's d and 0.7 for a metal's p."}, "notes": ["Our DFT code projects the states on free atoms' orbitals, made orthogonal by Löwdin's method, and our own script averages over energy, so counts and shares are approximate.", "A shell's centre is the mean energy of the middle 80% of its filled states, over all its element's atoms, and its marks are the means around their 10% and 90% points. Its count includes its share of the bonds, so a formally empty shell has one too.", "Energies are from the Fermi level, and states are counted down to −12 eV, or −17 for Y 4d and Si 3p. A shell may have gaps between its marks, so its centre is a mean and needn't be a level. Weight in a distant band can pull a mark far out, and the centre too.", "Densities of states are of both spins, and are converged to about 5%, except beside narrow peaks and in dips. Those at the Fermi level are averaged over about 0.1 eV, so beside a steep edge they take in its tail.", "The rest of the states lies in shells that aren't named, such as most elements' outer s, or in no orbital, as between the atoms. Most metals' empty p shells aren't projected on, so their neighbours' counts and shares take in part of that weight.", "The d shell of Y is wide enough to take in part of the neighbours' states, so its weight in the filled states and at the Fermi level can be too high."], "values": {"filled_shells": {"Y 4d": {"electrons_per_atom": 2.0, "centre_eV": -2.53, "lower_mark_eV": -7.2, "upper_mark_eV": -0.3}, "Pd 4d": {"electrons_per_atom": 9.2, "centre_eV": -3.96, "lower_mark_eV": -5.5, "upper_mark_eV": -2.2}, "Si 3p": {"electrons_per_atom": 3.0, "centre_eV": -3.21, "lower_mark_eV": -5.8, "upper_mark_eV": -0.6}}, "states_at_the_fermi_level_per_eV_per_atom": 0.54, "mean_states_per_eV_per_atom_in_ranges_from_the_fermi_level": {"−1.5 to 0 eV": 0.51, "−0.3 to 0 eV": 0.55, "0 to 0.3 eV": 0.58, "0 to 1.5 eV": 0.42}, "shares_at_the_fermi_level_percent": {"Y 4d": 38, "Si 3p": 31, "Pd 4d": 19, "the rest": 11}, "states_at_the_fermi_level_per_eV_per_atom_of_its_element": {"Y 4d": 0.76, "Pd 4d": 0.29, "Si 3p": 0.47}}, "structure": {"cell": {"a": 4.02, "b": 4.179, "c": 24.313}, "sites": [["Y", "2a", 0, 0, 0], ["Y", "4j", 0.5, 0, 0.3541], ["Pd", "4i", 0, 0, 0.2497], ["Pd", "4j", 0.5, 0, 0.0964], ["Si", "4i", 0, 0, 0.4516], ["Si", "4j", 0.5, 0, 0.1942]], "relaxed_in": "r²SCAN", "starting_structure": "a calculated one from the Alexandria database"}, "ground_state": {"method": "r²SCAN", "program": "our DFT code", "energy_above_hull_meV_per_atom": 19, "magnetic_order": "none"}, "notes_on_the_results": {"notes": ["Within 1.5 eV of the Fermi level the density of states, per eV and atom and averaged over about 0.1 eV, is highest (0.62) at −0.35 eV. Within 1.5 eV of the Fermi level it is lowest (0.28) at +1.30 eV."]}, "run_times": {"this_property": ["Our DFT code, r²SCAN single point with density of states (11 atoms, 9×9×9 k-mesh, 17×17×17 k-mesh for the density of states): 61 s on 16 vCPUs (AMD EPYC)."]}}